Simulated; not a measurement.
{"formula": "Ba2CoN2", "space_group": "I4/mmm", "property": "electric field gradients and quadrupole couplings", "method": {"name": "r²SCAN", "program": "dft", "known_error": "In our tests on 74 crystals, none a known magnet or with a U, 83 quadrupole couplings lay typically 10% from the measured ones, but small ones can be far off, and in four salts with nearly degenerate d orbitals Fe's Mössbauer splittings were mostly 1.6 to 3 times too large."}, "notes": ["The gradients are for atoms at rest. Vzz is the tensor's principal value of largest size. A coupling is the size of eQVzz/h, for the isotope's tabulated quadrupole moment Q (Stone, IAEA, INDC(NDS)-0833, 2021).", "The gradients are those of the magnetic state, whose order, uneven filling of the orbitals or slight distortion can give a site a gradient or an asymmetry that the structure's symmetry forbids. Where it makes a site's atoms differ, the largest is given. An NQR line leaves out the hyperfine field of that order, which would split it.", "The remaining notes are on the crystal's structure and ground state.", "r²SCAN can choose the wrong magnetic order, or give one to a crystal that really has none."], "caution": "The crystal's structure or ground state is in some doubt; see the notes after the results.", "values": {"sites": {"Ba": {"Vzz_1e21_V_per_m2": 11.9, "asymmetry": 0.03, "isotope": "137Ba", "quadrupole_coupling_size_MHz": 67.7, "highest_NQR_line_MHz": 33.9}, "Co": {"Vzz_1e21_V_per_m2": -26.2, "asymmetry": 0.01, "Vzz_axis": "along c (towards a neighbouring N)", "isotope": "59Co", "quadrupole_coupling_size_MHz": 266, "highest_NQR_line_MHz": 56.9}, "N": {"Vzz_1e21_V_per_m2": -2.54, "asymmetry": 0.03, "isotope": "14N", "quadrupole_coupling_size_MHz": 1.26, "highest_NQR_line_MHz": 0.951}}}, "structure": {"cell": {"a": 4.109, "c": 13.037}, "sites": [["Ba", "4e", 0, 0, 0.3503], ["Co", "2a", 0, 0, 0], ["N", "4e", 0, 0, 0.1355]], "relaxed_in": "r²SCAN", "starting_structure": "a calculated one from the Materials Project"}, "ground_state": {"method": "r²SCAN", "program": "dft", "energy_above_hull_meV_per_atom": 23, "magnetic_order": "antiferromagnetic"}, "notes_on_the_results": {"notes": ["By Löwdin's projections, Co's d orbitals hold 7.31 electrons, and dxy + dx²−y² − (dxz + dyz)/2 − dz² is +0.03, with z along the axis of Vzz. These counts move charge from anions to cations, so they compare only between sites with like neighbours, and to about 0.03 electron. A positive imbalance makes Vzz more positive, but uneven p orbitals, which aren't counted, often outweigh it.", "The remaining notes are on the crystal's structure and ground state.", "Without a U, the gap in r²SCAN of a compound with moments on an open d shell can be several times too narrow."]}, "run_times": {"this_property": ["r²SCAN single point with electric field gradients (10 atoms, 200 k-points, spin-polarised): 42 s on 4 vCPUs (Intel Xeon).", "r²SCAN single point (10 atoms, 200 k-points, spin-polarised): 49 s on 4 vCPUs (Intel Xeon).", "Together these used 6.1 vCPU-minutes."]}}